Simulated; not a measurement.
{"formula": "Zn4V2O9", "space_group": "P2_1", "property": "vacancy", "of": {"defect": "O vacancy", "site": ["O", "2a", 0.2214, 0.5411, 0.2342], "charge": 0}, "method": {"name": "r²SCAN supercell, relaxed in a fixed cell", "program": "dft", "known_error": "In 25 pure metals the vacancy's energy was 0.3 eV from the measured one on average and up to 1.1 eV off, and O's in twelve oxides 0.8 eV and up to 1.9; no alloy or metallic compound was checked, and of magnetic compounds only two oxides, whose O vacancies were 0.3 and 0.9 eV too high."}, "notes": ["It is in a supercell of 120 atoms that repeats every 10.4 Å.", "In the compound the chemical potential of O is at most its element's, and wherever it is lower, the vacancy costs less by as much.", "Only the neutral defect was calculated, though in a crystal with a gap a charged one may cost less.", "An element's sites are numbered in the order in which the structure lists them.", "The remaining notes are on the crystal's structure and ground state.", "In our tests on thirteen oxides of pentavalent V, the gap in r²SCAN was from 13% narrower than the measured one to 30% wider, and more often wider."], "structure": {"cell": {"a": 9.668, "b": 8.135, "c": 10.326, "beta": 117.27}, "sites": [["Zn", "2a", 0.0635, 0, 0.2366], ["Zn", "2a", 0.0664, 0.3882, 0.2273], ["Zn", "2a", 0.1936, 0.7517, 0.0823], ["Zn", "2a", 0.2518, 0.0068, 0.7402], ["Zn", "2a", 0.2607, 0.3816, 0.7376], ["Zn", "2a", 0.285, 0.7031, 0.3885], ["Zn", "2a", 0.3976, 0.4536, 0.2069], ["Zn", "2a", 0.4403, 0.0301, 0.2824], ["V", "2a", 0.0425, 0.7037, 0.5565], ["V", "2a", 0.144, 0.1748, 0.0035], ["V", "2a", 0.3598, 0.1894, 0.5202], ["V", "2a", 0.4678, 0.6776, 0.9696], ["O", "2a", 0.0115, 0.1824, 0.0794], ["O", "2a", 0.0581, 0.878, 0.6616], ["O", "2a", 0.0796, 0.5307, 0.6683], ["O", "2a", 0.0716, 0.3144, 0.8707], ["O", "2a", 0.131, 0.1964, 0.6013], ["O", "2a", 0.1377, 0.9768, 0.9455], ["O", "2a", 0.1848, 0.718, 0.5096], ["O", "2a", 0.1863, 0.1892, 0.3658], ["O", "2a", 0.2214, 0.5411, 0.2342], ["O", "2a", 0.2591, 0.8911, 0.2555], ["O", "2a", 0.3205, 0.2277, 0.1486], ["O", "2a", 0.3456, 0.195, 0.8852], ["O", "2a", 0.3461, 0.6294, 0.0454], ["O", "2a", 0.3825, 0.3713, 0.6076], ["O", "2a", 0.3972, 0.0253, 0.6404], ["O", "2a", 0.4154, 0.8555, 0.878], ["O", "2a", 0.4482, 0.5263, 0.8454], ["O", "2a", 0.4987, 0.1765, 0.4597]], "relaxed_in": "r²SCAN", "starting_structure": "a measured one from the Crystallography Open Database"}, "values": {"formation_energy_with_its_atom_put_in_its_element_eV": 3.88, "the_same_with_no_atom_moved_eV": 4.67, "element_as": "O₂ molecules", "change_of_net_moment_muB": 0.0}, "ground_state": {"method": "r²SCAN", "program": "dft", "energy_above_hull_meV_per_atom": 8, "magnetic_order": "none"}, "notes_on_the_results": {"notes": ["Of the sites that DFT relaxed, the cheapest is O9.", "Relaxing moves the nearest atoms: 4 Zn by between 0.43 Å inwards and 0.40 Å outwards. The distances that shorten by 0.4 Å or more, to under 3.6 Å, are 2 Zn–Zn from 3.26 to 2.62 Å, 1 Zn–Zn from 3.35 to 2.79 Å and 1 O–Zn from 3.73 to 3.18 Å.", "The crystal's gap in r²SCAN is 2.72 eV, and the vacancy leaves 2.0 electrons in it, about 0.4 eV above the valence band.", "A learned potential (PET-OMat) gave DFT its first guesses, and looked for other minima only at other sites. From the undistorted crystal, DFT reached the same energy. Also relaxed: O13 from its first guess, whose vacancy moves to a neighbouring O16 site, 0.59 eV higher; O1 from its first guess, 0.66 eV higher (its largest move is O's 0.72 Å, its shortest new contact is O–V at 1.89 Å and its highest filled level lies about 2.4 eV above the valence band); O4 from a pushed guess, 0.66 eV higher (its largest move is O's 2.09 Å, its shortest new contact is O–V at 1.89 Å and its highest filled level lies about 2.4 eV above the valence band); O18 from its first guess, 0.76 eV higher; O14 from the undistorted crystal, 0.80 eV higher; O4 from its first guess, 0.82 eV higher; O8, 0.85 eV higher; O1 from the undistorted crystal, 0.90 eV higher; O13 from the undistorted crystal, 0.92 eV higher; O17, 0.96 eV higher; O18 from the undistorted crystal, 0.98 eV higher; O14 from its first guess, 0.98 eV higher; and 10 more. Further sites were relaxed only with that potential, which can't rule out O7 and O10."]}, "run_times": {"this_property": ["The learned potential PET-OMat, relaxations of a supercell with a vacancy (119 atoms, 18 defect positions): 14 min on 16 vCPUs (Intel Xeon).", "r²SCAN relaxation in a fixed cell, 43 runs (4 k-points): from 47 s (120 atoms, 5 steps) to 7.1 min (119 atoms, spin-polarised, 14 steps) on 16 vCPUs, summing to 82 min.", "r²SCAN single point, 97 runs: from 25 s (119 atoms, 4 k-points) to 2.3 min (119 atoms, 4 k-points, spin-polarised) on 16 vCPUs (AMD EPYC), summing to 1.9 h.", "r²SCAN single point (60 atoms, 8 k-points): 36 s on 4 vCPUs (AMD EPYC).", "Together these used 56 vCPU-hours.", "Its runs, timed or not, include those on the perfect crystal, but not any shared ones behind its element's energy."]}}